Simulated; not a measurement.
{"formula": "MnCoNiAl", "space_group": "F-43m", "property": "optical response and colour of a metal", "method": {"name": "r²SCAN", "program": "dft", "known_error": "In our tests on 21 metals, its reflectance near 633 nm missed the measured one by 4 percentage points in the median, but by 19 to 28 in copper, TiN and AuAl₂, and in an earlier test by 38 in VN."}, "notes": ["The spectrum is that of independent particles, without local fields or spin–orbit coupling. The free electrons' damping isn't calculated, but taken as 0.1 eV. The transitions between bands are smeared by 0.1 eV, and their lifetimes, which would smooth peaks and dips, are left out.", "A reflectance is a flat surface's at normal incidence, and the colour is that of its mirror reflection in daylight. They and ε are means over polarisations. The film is free-standing and has that mean ε, and the sunlight is AM1.5G. The sphere is far smaller than the wavelength, and a value for a range is a mean over photon energy. The dip is the lowest clear local minimum from 390 to 750 nm, and its place is only rough.", "These are the figures of the magnetic order that is given, and can change much with that order. The plasma energy and colour can be far off if the moments are false.", "The lowest plasmon is taken as the first energy at which ε₁ rises through zero with an ε₂ under 2, or under 5 if that zero is sharp. The strongest peak of energy loss can lie far higher. Over 8 eV ε₁ often grazes zero, so the plasmon can be many eV wide, and another zero could have counted. Its energy hasn't been tested against measurement.", "The remaining notes are on the crystal's structure and ground state.", "r²SCAN can give a metal moments that are too large, or that the real one lacks, and can choose the wrong order."], "values": {"unscreened_plasma_energy_of_free_electrons_eV": 5.53, "lowest_plasmon_eV": 16.4, "interband_onset_eV": null, "reflectance_percent": {"450 nm": 45, "550 nm": 51, "633 nm": 50, "650 nm": 49}, "permittivity_at_633_nm": {"ε1": 10, "ε2": 21}, "dip_in_reflectance": {"wavelength_nm": 420, "reflectance_percent": 36}, "interband_ε2": {"0.5 eV": 5.6, "0.75 eV": 4.1, "1 eV": 4.9, "1.25 eV": 7.6, "1.5 eV": 9.6, "2 eV": 21, "3 eV": 10, "5 eV": 7.0}, "colour_CIELAB": {"L*": 77, "a*": -3, "b*": 4, "C*": 5}, "sunlight_absorbed_by_an_opaque_piece_percent": 48, "daylight_through_a_10_nm_film_percent": 22, "absorption_of_a_small_sphere_in_water_um2_per_um3": {"400 to 700 nm": 14, "700 to 1350 nm": 9.0}, "mean_interband_ε2_from_800_to_2500_nm": 6.1}, "structure": {"cell": {"a": 5.731}, "sites": [["Mn", "4a", 0, 0, 0], ["Co", "4c", 0.25, 0.25, 0.25], ["Ni", "4d", 0.75, 0.75, 0.75], ["Al", "4b", 0.5, 0.5, 0.5]], "relaxed_in": "r²SCAN", "starting_structure": "a calculated one from the Open Quantum Materials Database"}, "ground_state": {"method": "r²SCAN", "program": "dft", "energy_above_hull_meV_per_atom": 0, "magnetic_order": "ferromagnetic"}, "notes_on_the_results": {"notes": ["The mean ε₁ first rises through zero at 1.24 eV, but with an ε₂ of 9.2 that is too damped to count as a plasmon. The lowest zero that is sharp, or has little loss, is the plasmon at 16.40 eV.", "Up to 8 eV, the mean ε₂ of the transitions between bands has local peaks of 22 at 2.1 eV and 20 at 3.3 eV. It is already over 1 at 0.3 eV, the lowest energy that is looked at, so no onset is given. A clear window, in which it stays under 1 just above the plasmon, is looked for only where the plasmon lies under 5 eV.", "Between 0.5 and 5 eV, a small sphere of it in water absorbs with its most prominent peak at 2.77 eV, where its cross-section for each volume is 27 μm² per μm³ and ε is −0.73 + 10i. By 5 eV that cross-section has risen further, to 70. The sphere's plasmon needs ε₁ near −3.5 and a small ε₂."]}, "run_times": {"this_property": ["r²SCAN single point with independent-particle optics (4 atoms, 16×16×16 k-mesh, 62 bands, k·p interpolation between the k-points, spin-polarised): 81 s on 4 vCPUs (AMD EPYC)."]}}